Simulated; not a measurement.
{"capacitor": "A film of polar (Pca2₁) Hf₀.₅Zr₀.₅O₂ (001), 8 cation planes thick, at the polar bulk's lattice, between Mo(110) electrodes, with Sc in place of all the outermost cations and 1/2 O removed for each outermost cation at the top face", "model": "It's a periodic stack at 0 K, which starts as one domain with abrupt, coherent interfaces, though the search may move their outermost anions. One slab of the electrode joins the film's top to the next image's bottom, which shorts the capacitor. The cell's area is 79.2 Å², each plane has 6 of the film's cations, and the electrodes are strained onto it. The alloy is one ordered arrangement, with the same composition in every layer, so its gap can differ from a random alloy's. Unless a change is named, the film starts stoichiometric, with each face ending in half of a plane of O, one for each outermost cation. Polarisation is counted from the cubic fluorite's, with every O kept between its two planes of cations.", "method": "Plane-wave PAW DFT in VASP 6.6.1 at 520 eV, with 2 irreducible k-points, Gaussian smearing of 0.15 eV and no spin. For each face the learned potential PET-MAD proposed structures, from a basin-hopping search of the registry and the outermost atoms' places, at one orientation of the electrode. Where it found several low ones, they were ranked by three DFT steps each, in a film of 6 cation planes whose middle was held as in the bulk. The whole stack's atoms and its third cell vector were then relaxed in r²SCAN+rVV10, with PET-MAD proposing the steps. Every other method is a single point on that structure. A barrier is the distance from the Fermi level to the film's band edge, extrapolated to its outermost cations along the straight line of the electrostatic potential at its middle's atoms, whose slope is the field. In a polar (001) fluorite that line is fitted with a tail from each face, which falls to 31% a plane, so its field is the one that the middle would have without the faces' distortions. r²SCAN+rVV10's edges are those of a crystal that repeats the film's middle, on a Γ-centred mesh and without spin–orbit coupling. Each other method's edges are those, moved by its difference from r²SCAN+rVV10 in the bulk. r²SCAN+rVV10, PBEsol, LDA and RPBE, whose gaps are too small, are each self-consistent in the whole stack, as is TASK, whose gap is wider. The values with HSE06's edges keep r²SCAN+rVV10's potential and Fermi level in the stack. The polarisation is the Berry phase of the crystal that repeats the middle, and the displacement field adds the electrons' response to the film's field, by PBEsol's optical permittivity. A layer's offset is null where it lacks a fifth or more of the bulk's anions. A contact is a pair within 1.2 times the sum of its covalent radii, and isn't a bond where anions lie between two metals.", "known_errors": "These ideal interfaces miss our marks against measured ones, which are rough, oxidised and full of defects. Our 52 barriers with HSE06's edges are a mean of 0.6 eV (28%) off, counting three that we couldn't calculate as wholly wrong, and their changes between electrodes 0.47 eV (94%), with 71% of signs right. In GaN the Fermi level always came out too near the valence band, by up to 1.2 eV. In our own tests, HSE06 in the whole stack differed from its edges alone by a mean of 0.15 eV, and by up to 0.7 (25%). An electrode twice as thick moved two stacks' barriers by up to 0.07 eV (3%), and Quantum ESPRESSO matched VASP's PBEsol barriers to a mean of 0.01 eV (under 1%). The barriers' changes on switching also miss our mark. Eight are a mean of 0.7 eV (130%) from measured ones, which is worse than guessing no change. SrRuO₃'s screening length on BaTiO₃ is 2.1 and 3.4 times two measured ones. An electrode twice as thick moved two stacks' changes by 0.05 eV (14 and 10%). The four built-in voltages that we checked against measurements were a mean of 1.3 V (about 190%) off, and two had the wrong sign. These energies have no measured values to be checked against. Faces of nearly the same energy can have very different barriers, and the search can miss a lower one. Between HfO₂, Hf₀.₅Zr₀.₅O₂ and ZrO₂ on one electrode, beyond the usual shift between those films, 30% of the barriers differed by over 0.25 eV (14% of their mean), and the worst by 2.5 eV, which can reverse the change on switching. So such a difference may come from the face that was found, and not from the film or electrode.", "numerical_checks": {"polarised_upwards": "The relaxation took 10 DFT points, and left a largest force of 0.021 eV/Å. With the faces' tails fitted, r²SCAN+rVV10's voltage across the film, as the top's barrier less the bottom's, is -0.69 V, where a plain line gives -0.75. A single point with spin, repeated with a tighter tolerance as it hadn't settled, ended with no moment over 0.05 µB. A finer k-mesh moves PBEsol's barriers by up to 0.011 eV (0.3% of its gap), and the voltage across the film from -0.613 to -0.632 V (by 3%).", "polarised_downwards": "The relaxation took 7 DFT points, and left a largest force of 0.049 eV/Å. With the faces' tails fitted, r²SCAN+rVV10's voltage across the film, as the top's barrier less the bottom's, is 1.04 V, where a plain line gives 1.20. A single point with spin ended with no moment over 0.05 µB. A finer k-mesh moves PBEsol's barriers by up to 0.005 eV (0.1% of its gap), and the voltage across the film from 0.979 to 0.976 V (by 0%)."}, "the_film's_bulk": {"lattice": "stress-free", "atoms_in_its_cell": 12, "that_cell's_r²SCAN+rVV10_edges_A": [5.245, 5.035, 5.057], "angles_deg": [90.0, 90.0, 90.0], "gaps_eV": {"r²SCAN+rVV10": 4.59, "PBEsol": 4.03, "LDA": 3.97, "RPBE": 4.14, "TASK": 5.33, "HSE06": 5.75}, "the_polar_phase's_r²SCAN+rVV10_polarisation_across_the_film_uC_per_cm2": 54.7, "its_PBEsol_optical_permittivity": 5.22}, "the_electrodes": {"crystal": "bcc Mo", "face": "Mo(110)", "r²SCAN+rVV10_bulk_a_b_c_A": [3.14, 3.14, 3.14], "principal_strains_to_fit_the_film_percent": [2.6, 0.7], "atomic_planes": 5, "atoms_in_its_first_plane": {"Mo": 11}}, "on_switching": {"about": "Each polarity has its own lowest interfaces, so these include any change in their bonding or registry, which a real electrode may not follow. The effective screening length is ε₀ times the barrier's change over the displacement field's, and is negative where that bonding outweighs the imperfect screening.", "the_bottom_electrode": {"electron_barrier_with_the_polarisation_pointing_away_less_towards_it_eV": {"r²SCAN+rVV10": -0.01, "PBEsol": 0.0, "LDA": 0.0, "RPBE": -0.02, "TASK": -0.03, "the_methods_agree_in_sign": "too close to tell", "PBEsol_on_a_finer_k-mesh": 0.0}, "r²SCAN+rVV10_effective_screening_length_A": -0.001}, "the_top_electrode": {"electron_barrier_with_the_polarisation_pointing_away_less_towards_it_eV": {"r²SCAN+rVV10": 1.74, "PBEsol": 1.6, "LDA": 1.58, "RPBE": 1.63, "TASK": 1.87, "the_methods_agree_in_sign": "yes", "PBEsol_on_a_finer_k-mesh": 1.61}, "r²SCAN+rVV10_effective_screening_length_A": 0.178}, "built-in_voltage_as_the_top's_electron_barrier_less_the_bottom's_interpolated_to_no_displacement_field_V": {"r²SCAN+rVV10": 0.22, "PBEsol": 0.22, "LDA": 0.2, "RPBE": 0.23, "TASK": 0.2, "the_methods_agree_in_sign": "yes"}, "mean_of_the_two_electron_barriers_upwards_less_downwards_eV": {"r²SCAN+rVV10": -0.87, "PBEsol": -0.8, "LDA": -0.79, "RPBE": -0.82, "TASK": -0.95, "the_methods_agree_in_sign": "yes"}, "energy_polarised_upwards_less_downwards_J_per_m2": {"r²SCAN+rVV10": -0.58, "PBEsol": -0.58, "LDA": -0.64, "RPBE": -0.41, "the_methods_agree_in_sign": "yes", "PBEsol_on_a_finer_k-mesh": -0.57}, "r²SCAN+rVV10_voltage_on_the_top_electrode_that_would_make_both_equally_stable_to_first_order_V": 0.67}, "what_the_change_does": {"about": "These are against the same capacitor with no change. The changed face was searched afresh, so they include any change in its reconstruction or registry, which can outweigh a small change's own effect.", "without_the_change": "It stays polar, with 98% of the bulk's polarisation across its middle.", "polarised_upwards": {"outcome": "It stays polar, with 86% of the bulk's polarisation across its middle, though at a face it became distorted.", "shift_of_the_top's_electron_barrier_eV": {"r²SCAN+rVV10": -0.69, "PBEsol": -0.61, "LDA": -0.62, "RPBE": -0.63, "TASK": -0.79, "the_methods_agree_in_sign": "yes"}}, "polarised_downwards": {"outcome": "It stays polar, with 81% of the bulk's polarisation across its middle.", "shift_of_the_top's_electron_barrier_eV": {"r²SCAN+rVV10": 0.97, "PBEsol": 0.92, "LDA": 0.9, "RPBE": 0.93, "TASK": 1.0, "the_methods_agree_in_sign": "yes"}}}, "polarised_upwards": {"outcome": "It stays polar, with 86% of the bulk's polarisation across its middle, though at a face it became distorted.", "between_the_outermost_cation_planes_A": 17.39, "barriers_at_the_bottom_and_top_eV": {"HSE06's edges on r²SCAN+rVV10's line-up": {"for_electrons": [1.91, 1.22], "for_holes": [3.84, 4.52]}, "r²SCAN+rVV10": {"for_electrons": [1.49, 0.8], "for_holes": [3.1, 3.79]}, "PBEsol": {"for_electrons": [1.27, 0.65], "for_holes": [2.76, 3.37]}, "LDA": {"for_electrons": [1.21, 0.58], "for_holes": [2.76, 3.39]}, "RPBE": {"for_electrons": [1.31, 0.7], "for_holes": [2.82, 3.44]}, "TASK": {"for_electrons": [1.78, 1.02], "for_holes": [3.54, 4.31]}, "PBEsol_on_a_finer_k-mesh": {"for_electrons": [1.28, 0.64], "for_holes": [2.75, 3.38]}}, "upward_field_in_the_film_MV_per_cm": {"r²SCAN+rVV10": -4.0, "PBEsol": -3.5, "LDA": -3.6, "RPBE": -3.5, "TASK": -4.4}, "r²SCAN+rVV10_in_the_middle": {"upward_polarisation_of_its_structure_at_no_field_uC_per_cm2": 47.2, "upward_displacement_field_uC_per_cm2": 45.4, "strain_across_the_film_percent": 0.2}, "r²SCAN+rVV10_cation_planes_from_the_bottom": {"height_A": [0.0, 2.5, 5.04, 7.58, 10.11, 12.64, 15.21, 17.39], "cations'_offset_above_their_layer's_anions_A": [null, 0.24, 0.25, 0.26, 0.26, 0.25, 0.24, null], "that_offset_in_the_bulk_A": [0.29, 0.29, 0.29, 0.29, 0.29, 0.29, 0.29, 0.29], "states_at_the_Fermi_level_per_eV_and_cation": [0.1, 0.0068, 0.0004, 4.4e-05, 0.00011, 0.0013, 0.011, 0.12], "nearest_phase_of_each_pair_of_neighbouring_layers": ["polar upwards", "polar upwards", "polar upwards", "polar upwards", "polar upwards", "polar upwards", "distorted"], "cations'_mean_Bader_charge_e": [2.43, 2.67, 2.67, 2.67, 2.67, 2.67, 2.65, 1.9]}, "r²SCAN+rVV10_interfaces": {"bottom": {"outermost_cations_to_the_electrode's_first_plane_A": 2.76, "that_plane's_buckling_A": 0.28, "outermost_non-metals'_heights_beyond_those_cations_A": {"O": [1.11, 1.14, 1.19, 1.31, 1.32, 1.46]}, "contacts_from_the_film_to_the_electrode": [{"pair": "O–Mo", "per_nm2": 18.9, "shortest_and_mean_A": [2.07, 2.19]}, {"pair": "Hf–Mo", "per_nm2": 12.6, "shortest_and_mean_A": [2.93, 3.39]}, {"pair": "Zr–Mo", "per_nm2": 13.9, "shortest_and_mean_A": [2.94, 3.38]}], "Bader_charge_of_the_electrode's_nearer_half_e_per_nm2": 2.93, "outermost_non-metals'_mean_Bader_charges_e": {"O": -1.25}, "search": "PET-MAD relaxed 192 structures, and DFT tried 4. In J/m² over the chosen one they had 0.00, 0.04, 0.14, 0.15 in r²SCAN+rVV10, roughly, and 0.00, 0.05, 0.10, 0.11 on PET-MAD."}, "top": {"outermost_cations_to_the_electrode's_first_plane_A": 2.66, "that_plane's_buckling_A": 0.19, "outermost_non-metals'_heights_beyond_those_cations_A": {"O": [1.0, 1.22, 1.27]}, "contacts_from_the_film_to_the_electrode": [{"pair": "O–Mo", "per_nm2": 10.1, "shortest_and_mean_A": [2.11, 2.18]}, {"pair": "Sc–Mo", "per_nm2": 27.8, "shortest_and_mean_A": [2.79, 3.33]}], "the_film_is_reconstructed_here": "Its atoms under the outermost cations lie up to 0.6 Å from the bulk's sites.", "Bader_charge_of_the_electrode's_nearer_half_e_per_nm2": -0.65, "outermost_non-metals'_mean_Bader_charges_e": {"O": -1.29}, "search": "PET-MAD relaxed 192 structures, and DFT tried 4. In J/m² over the chosen one they had 0.01, 0.02, 0.00, 0.01 in r²SCAN+rVV10, roughly, and -0.01, -0.00, 0.00, 0.04 on PET-MAD."}}, "r²SCAN+rVV10_structure": {"formula": "O93Hf21Zr21Sc6Mo55", "cell_A": [[5.245, 0.0, 0.0], [0.005, 15.105, 0.0], [-1.393, 3.577, 31.487]], "only_these_atoms_are_printed": "those from 0.7 Å inside the outermost cations' planes to 3.7 Å outside", "atoms_x_y_z_A": "Mo 3.40 13.15 -2.91; Mo 0.67 14.67 -2.91; Mo 2.08 6.35 -2.88; Mo 4.89 5.02 -2.82; Mo 3.86 10.59 -2.82; Mo 2.39 3.53 -2.73; Mo 0.96 11.86 -2.70; Mo 1.51 9.31 -2.69; Mo 2.98 0.79 -2.66; Mo 4.34 7.65 -2.65; Mo 5.16 2.12 -2.63; O 1.32 4.99 -1.46; O 4.11 3.70 -1.32; O 3.37 9.17 -1.31; O 0.70 13.43 -1.19; O 3.29 14.31 -1.14; O 0.62 8.30 -1.11; Hf 5.05 14.97 -0.05; Zr 2.44 7.63 -0.03; Zr 2.41 12.68 -0.03; Hf 5.07 9.98 -0.01; Zr 2.59 2.50 0.02; Hf 5.12 4.98 0.10; O 0.81 1.55 0.66; Sc 5.02 12.43 17.36; Sc 2.35 0.09 17.37; Sc 2.32 10.10 17.39; Sc 2.33 5.15 17.40; Sc 5.06 2.42 17.41; Sc 4.98 7.44 17.42; O 0.82 0.96 18.39; O 0.56 5.87 18.61; O 1.20 11.39 18.66; Mo 4.91 0.21 19.98; Mo 1.93 1.88 19.99; Mo 4.01 5.75 19.99; Mo 3.48 8.60 20.04; Mo 2.96 11.42 20.04; Mo 1.44 4.47 20.05; Mo 1.21 7.29 20.05; Mo 0.55 9.90 20.05; Mo 0.19 12.68 20.11; Mo 4.18 3.11 20.13; Mo 2.69 14.07 20.18"}}, "polarised_downwards": {"outcome": "It stays polar, with 81% of the bulk's polarisation across its middle.", "between_the_outermost_cation_planes_A": 17.44, "barriers_at_the_bottom_and_top_eV": {"HSE06's edges on r²SCAN+rVV10's line-up": {"for_electrons": [1.92, 2.96], "for_holes": [3.82, 2.78]}, "r²SCAN+rVV10": {"for_electrons": [1.5, 2.54], "for_holes": [3.08, 2.04]}, "PBEsol": {"for_electrons": [1.27, 2.25], "for_holes": [2.75, 1.77]}, "LDA": {"for_electrons": [1.21, 2.17], "for_holes": [2.75, 1.79]}, "RPBE": {"for_electrons": [1.33, 2.33], "for_holes": [2.8, 1.8]}, "TASK": {"for_electrons": [1.81, 2.89], "for_holes": [3.5, 2.42]}, "PBEsol_on_a_finer_k-mesh": {"for_electrons": [1.27, 2.25], "for_holes": [2.74, 1.76]}}, "upward_field_in_the_film_MV_per_cm": {"r²SCAN+rVV10": 6.0, "PBEsol": 5.6, "LDA": 5.5, "RPBE": 5.7, "TASK": 6.2}, "r²SCAN+rVV10_in_the_middle": {"upward_polarisation_of_its_structure_at_no_field_uC_per_cm2": -44.1, "upward_displacement_field_uC_per_cm2": -41.4, "strain_across_the_film_percent": 0.2}, "r²SCAN+rVV10_cation_planes_from_the_bottom": {"height_A": [0.0, 2.49, 5.02, 7.55, 10.09, 12.62, 15.16, 17.44], "cations'_offset_above_their_layer's_anions_A": [null, -0.24, -0.25, -0.24, -0.24, -0.24, -0.24, null], "that_offset_in_the_bulk_A": [-0.29, -0.29, -0.29, -0.29, -0.29, -0.29, -0.29, -0.29], "states_at_the_Fermi_level_per_eV_and_cation": [0.18, 0.0081, 0.00061, 4.7e-05, 2.5e-05, 0.00038, 0.0037, 0.045], "cations'_mean_Bader_charge_e": [2.3, 2.66, 2.67, 2.67, 2.67, 2.67, 2.66, 2.0]}, "r²SCAN+rVV10_interfaces": {"bottom": {"outermost_cations_to_the_electrode's_first_plane_A": 2.6, "that_plane's_buckling_A": 0.31, "outermost_non-metals'_heights_beyond_those_cations_A": {"O": [0.33, 0.38, 0.53, 0.88, 0.9, 1.15]}, "contacts_from_the_film_to_the_electrode": [{"pair": "O–Mo", "per_nm2": 11.4, "shortest_and_mean_A": [2.07, 2.16]}, {"pair": "Hf–Mo", "per_nm2": 13.9, "shortest_and_mean_A": [2.8, 3.3]}, {"pair": "Zr–Mo", "per_nm2": 13.9, "shortest_and_mean_A": [2.81, 3.2]}], "the_film_is_reconstructed_here": "Its atoms under the outermost cations lie up to 1.0 Å from the bulk's sites.", "Bader_charge_of_the_electrode's_nearer_half_e_per_nm2": 0.61, "outermost_non-metals'_mean_Bader_charges_e": {"O": -1.26}, "search": "PET-MAD relaxed 192 structures, and DFT tried 4. In J/m² over the chosen one they had 0.17, 0.00, 0.04, 0.03 in r²SCAN+rVV10, roughly, and -0.03, 0.00, 0.01, 0.01 on PET-MAD."}, "top": {"outermost_cations_to_the_electrode's_first_plane_A": 3.03, "that_plane's_buckling_A": 0.23, "outermost_non-metals'_heights_beyond_those_cations_A": {"O": [1.66, 1.79, 1.84]}, "contacts_from_the_film_to_the_electrode": [{"pair": "O–Mo", "per_nm2": 11.4, "shortest_and_mean_A": [2.06, 2.14]}, {"pair": "Sc–Mo", "per_nm2": 20.2, "shortest_and_mean_A": [3.07, 3.51]}], "Bader_charge_of_the_electrode's_nearer_half_e_per_nm2": 1.41, "outermost_non-metals'_mean_Bader_charges_e": {"O": -1.21}, "search": "PET-MAD relaxed 192 structures, and DFT tried 4. In J/m² over the chosen one they had 0.00, 0.03, 0.01, 0.04 in r²SCAN+rVV10, roughly, and 0.00, 0.02, 0.05, 0.06 on PET-MAD."}}, "r²SCAN+rVV10_structure": {"formula": "O93Sc6Hf21Zr21Mo55", "cell_A": [[5.245, 0.0, 0.0], [0.005, 15.105, 0.0], [-1.186, 3.844, 31.723]], "only_these_atoms_are_printed": "those from 0.7 Å inside the outermost cations' planes to 3.7 Å outside", "atoms_x_y_z_A": "Mo 5.23 2.03 -2.74; Mo 2.82 0.64 -2.73; Mo 0.93 11.62 -2.63; Mo 1.27 8.85 -2.63; Mo 1.60 6.15 -2.62; Mo 2.24 3.35 -2.61; Mo 3.97 7.49 -2.60; Mo 3.84 10.25 -2.60; Mo 4.59 4.85 -2.53; Mo 0.55 14.39 -2.44; Mo 3.22 12.87 -2.43; O 4.14 1.05 -1.15; O 3.64 3.66 -0.90; O 3.83 8.83 -0.88; O 1.19 8.95 -0.53; O 0.70 14.33 -0.38; O 3.27 13.22 -0.33; Zr 2.53 10.33 -0.11; Zr 2.51 5.19 -0.11; Hf 5.22 7.48 -0.08; Hf 5.17 12.51 -0.02; Zr 2.58 15.09 0.08; Hf 5.05 2.55 0.25; O 4.59 8.47 16.85; O 1.93 4.12 16.89; O 1.91 9.21 16.90; O 4.51 13.45 16.93; O 4.53 3.37 16.94; O 1.91 14.17 17.00; Sc 2.85 7.56 17.30; Sc 0.21 5.05 17.35; Sc 0.22 10.14 17.48; Sc 2.81 2.48 17.48; Sc 2.77 12.49 17.50; Sc 0.18 15.07 17.51; O 1.28 11.32 19.10; O 0.47 5.81 19.23; O 2.95 7.17 19.27; Mo 0.08 12.71 20.33; Mo 2.98 11.45 20.44; Mo 1.50 4.35 20.45; Mo 4.36 3.01 20.45; Mo 2.56 14.19 20.46; Mo 3.95 5.68 20.46; Mo 2.02 1.76 20.47; Mo 1.18 7.27 20.50; Mo 4.86 0.32 20.51; Mo 0.59 9.95 20.55; Mo 3.56 8.68 20.56"}}, "run_times": ["r²SCAN+rVV10 relaxation of the film's bulk crystal in VASP (12 atoms): 974 s on 32 vCPUs (AMD EPYC).", "r²SCAN+rVV10, PBEsol, LDA, RPBE, TASK band edges of the film's bulk crystal in VASP (12 atoms): 110 s on 32 vCPUs (AMD EPYC).", "HSE06 band edges of the film's bulk crystal in VASP (12 atoms): 2,856 s on 32 vCPUs (AMD EPYC).", "r²SCAN+rVV10 Berry phases and PBEsol optical permittivity of the film's bulk crystal in VASP (12 atoms): 1,084 s on 32 vCPUs (AMD EPYC).", "r²SCAN+rVV10 relaxation of an electrode's bulk crystal in VASP (2 atoms): 164 s on 16 vCPUs (AMD EPYC).", "search for an interface's structure with the learned potential PET-MAD, 4 runs (124 to 127 atoms): 655 to 1,125 s each on 32 vCPUs (AMD EPYC).", "first relaxation of a capacitor with the learned potential PET-MAD, 18 runs (160 to 199 atoms): 17 to 112 s each on 8 vCPUs (AMD EPYC, Intel Xeon).", "r²SCAN+rVV10 relaxation of a capacitor in VASP, with steps from PET-MAD, 20 runs (160 to 199 atoms): 1,521 to 11,604 s each on 32 vCPUs (AMD EPYC, Intel Xeon).", "r²SCAN+rVV10 single point of a capacitor in VASP, with Bader charges by critic2, 3 runs (196 to 199 atoms): 1,527 to 2,092 s each on 32 vCPUs (Intel Xeon).", "PBEsol, LDA, RPBE single points of a capacitor in VASP, 3 runs (196 to 199 atoms): 1,610 to 2,501 s each on 32 vCPUs (AMD EPYC, Intel Xeon).", "PBEsol single point of a capacitor in VASP, 3 runs (196 to 199 atoms): 1,332 to 2,256 s each on 32 vCPUs (AMD EPYC).", "r²SCAN+rVV10 single point of a capacitor with spin in VASP, 3 runs (196 to 199 atoms): 2,999 to 4,545 s each on 32 vCPUs (AMD EPYC, Intel Xeon).", "tighter r²SCAN+rVV10 single point of a capacitor with spin in VASP (196 atoms): 5,804 s on 32 vCPUs (AMD EPYC).", "TASK single point of a capacitor in VASP, 3 runs (196 to 199 atoms): 1,434 to 3,344 s each on 32 vCPUs (AMD EPYC, Intel Xeon).", "r²SCAN+rVV10 band edges and Berry phase of a crystal that repeats the film's middle in VASP, 3 runs (12 atoms): 80 to 96 s each on 32 vCPUs (AMD EPYC, Intel Xeon)."]}